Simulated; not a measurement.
{"formula": "C12H16N3O2", "space_group": "C2/c", "property": "refractive index and optical absorption", "method": {"name": "r²SCAN+rVV10 by independent particles, moved to HSE06's gap, without excitons, local fields, phonons or spin–orbit coupling", "program": "dft", "known_error": "We have no test on magnets, and in our tests on 54 other crystals with direct gaps over 1.2 eV, it missed the refractive index measured below the gap by 3% on average."}, "notes": ["In a magnet one shift for all transitions is crude, and those within an ion's own shell, which colour many such crystals, are missing. Local fields, which are strong in a molecule or a molecular ion, would lower the index most along its bonds, and can halve the birefringence, though they hardly changed a carbonate's.", "The onsets rest on HSE06's gap, which is too narrow in such crystals, and leave out excitons, which lower a real edge and so take back much of that error, or reverse it. In our two tests, that gap lay 0.3 and 0.4 eV above the measured edge of absorption.", "The remaining notes are on the crystal's structure and ground state.", "r²SCAN+rVV10 can choose the wrong magnetic order, or give one to a crystal that really has none."], "caution": "Some of these results are doubtful; see the notes after them.", "values": {"refractive_index_at_long_wavelengths": 1.76, "electronic_permittivity": 3.09, "refractive_index_at_589_nm": 1.82, "refractive_index_at_589_nm_by_polarisation": {"at 37° from c": 1.55, "along b": 1.83, "at 53° from a": 2.06}, "birefringence_at_long_wavelengths": 0.391, "birefringence_at_589_nm": 0.504, "abbe_number": 11, "onset_of_direct_absorption_at_1_per_μm_eV": 2.93, "onset_above_band_gap_eV": 0.37, "onset_of_direct_absorption_at_10_per_μm_eV": 2.99, "direct_absorption_at_589_nm_per_μm": 0, "efficiency_of_an_ideal_solar_cell_0.5_μm_thick_by_direct_absorption_percent": 2.8}, "structure": {"cell": {"a": 10.855, "b": 10.265, "c": 10.494, "beta": 106.37}, "sites": [["C", "4e", 0, 0.1274, 0.25], ["C", "4e", 0, 0.269, 0.25], ["C", "8f", 0.0601, 0.4743, 0.358], ["C", "8f", 0.0644, 0.3394, 0.3634], ["C", "8f", 0.0683, 0.0917, 0.8009], ["C", "8f", 0.0764, 0.16, 0.9316], ["C", "8f", 0.176, 0.1397, 0.7458], ["H", "8f", 0.0077, 0.1207, 0.9796], ["H", "8f", 0.0563, 0.2632, 0.912], ["H", "8f", 0.11, 0.4709, 0.9459], ["H", "8f", 0.1185, 0.2914, 0.4532], ["H", "8f", 0.1729, 0.1485, 0.9984], ["H", "8f", 0.1654, 0.244, 0.7253], ["H", "8f", 0.1781, 0.0893, 0.655], ["H", "8f", 0.2324, 0.3773, 0.1797], ["O", "8f", 0.1924, 0.0898, 0.415], ["N", "4e", 0, 0.5427, 0.25], ["N", "8f", 0.0915, 0.0514, 0.3293]], "relaxed_in": "r²SCAN+rVV10", "starting_structure": "a measured one from the Crystallography Open Database"}, "ground_state": {"method": "r²SCAN+rVV10", "program": "dft", "energy_above_hull_meV_per_atom": 279, "magnetic_order": "ferromagnetic", "kind_of_order_is_decided_in_this_method": false}, "notes_on_the_results": {"notes": ["Every transition is moved up by 1.05 eV, which makes the least direct gap 2.93 eV, as in HSE06. The band gap in HSE06 is 2.56 eV, and without a phonon or the flip of a spin nothing is absorbed between the two.", "The transition across r²SCAN+rVV10's least direct gap, at Γ, is weak: its Kane energy 2|p|²/m is 0.26 eV, as a mean over polarisations. That is summed over the 2 transitions within about 0.03 eV of the lowest. The first transition at that point whose mean Kane energy is 1 eV or more lies 1.09 eV higher. But absorption is strong just above that gap, so the transition across the least direct gap doesn't describe the edge.", "Some polarisation reaches 1 per μm at 2.93 eV, but from 3.24 to 3.74 eV none does, and only at 4.69 eV do they all. The first polarisation lies at 52° from a and the last at 27° from a, 79° apart. In between, the strongest absorption falls back to 0.00 per μm, at 3.36 eV.", "Up to 10 eV, the mean ε₂, smoothed by 0.1 eV, has 5 peaks, of which the lowest in energy and the most prominent are 1.1 at 3.1 eV, 3.5 at 4.0 eV, 2.4 at 5.1 eV and 2.6 at 6.5 eV.", "Sunlight (AM1.5G) offers 5.5 mA/cm² above the band gap of 2.56 eV, of which a film 500 nm thick on a mirror, with no reflection at its front, absorbs 1.4 by direct transitions. With only the radiative loss of a perfect absorber with that gap, a film's efficiency would be 2.8%.", "A weaker band lies below the main absorption, and the onset at 1 per μm may be either's.", "The remaining notes are on the crystal's structure and ground state.", "Its volume ends 6% smaller than in the measured structure from which it began. The calculation leaves out thermal and zero-point expansion.", "The magnetic order is undecided, since the lowest states are too close to rank with confidence.", "Where a spin is spread over several atoms, as here, the gap in r²SCAN+rVV10 was typically about half of HSE06's in our tests."]}, "run_times": {"this_property": ["HSE06 single point with band energies (66 atoms, 16 k-points, bands at 3 k-points, spin-polarised): 60 s on 16 vCPUs (AMD EPYC).", "r²SCAN+rVV10 single point with independent-particle optics (66 atoms, 75 k-points, 238 bands, k·p interpolation between the k-points, spin-polarised): 79 s on 16 vCPUs (Intel Xeon).", "r²SCAN+rVV10 single point with independent-particle optics (66 atoms, 75 k-points, 1 k-point for the optics, 83 empty bands, spin-polarised): 71 s on 16 vCPUs (AMD EPYC).", "Together these used 56 vCPU-minutes."]}}